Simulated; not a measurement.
{"formula": "RbSi", "space_group": "I4_1/acd", "property": "band gap", "method": {"name": "HSE06, without phonons or spin–orbit coupling, but for the values that name the coupling", "program": "dft", "known_error": "In our tests on 150 semiconductors to which it gave 1 to 4 eV, HSE06 missed the measured gap by 0.3 eV on average, and was up to about 1 eV too narrow in ionic ones."}, "notes": ["Coordinates of k are in the reciprocal axes of the conventional cell.", "The remaining notes are on the crystal's structure and ground state.", "A real form can lie above another if it is made at high pressure or temperature. DFT can also misrank two forms, as r²SCAN puts rutile above anatase, and hcp Co above bcc."], "caution": "The crystal's structure or ground state is in some doubt; see the notes after the results.", "structure": {"origin_choice": 2, "cell": {"a": 10.97, "c": 17.865}, "sites": [["Rb", "16e", 0.1436, 0, 0.25], ["Rb", "16f", 0.1208, 0.3708, 0.125], ["Si", "32g", 0.0592, 0.1566, 0.4225]], "relaxed_in": "r²SCAN", "starting_structure": "a calculated one from the Materials Project"}, "values": {"band_gap_eV": 1.73, "gap_type": "indirect", "valence_top_at": "Γ", "conduction_bottom_at": "zone-boundary point k = (0.5, 0.5, 0)", "least_direct_gap_eV": 1.95, "least_direct_gap_at": "zone-boundary point k = (0.5, 0.5, 0)", "band_gap_with_spin_orbit_eV": 1.73}, "ground_state": {"method": "r²SCAN", "program": "dft", "energy_above_hull_meV_per_atom": 13, "band_gap_eV": 1.5, "magnetic_order": "none"}, "notes_on_the_results": {"notes": ["Spin–orbit coupling doesn't change the gap in r²SCAN on this structure, and so is taken not to change HSE06's.", "The remaining notes are on the crystal's structure and ground state.", "The crystal lies 13 meV per atom above another structure of this formula, a measured one (COD 8102922) in space group P-43n."]}, "run_times": {"this_property": ["HSE06 single point with band energies (32 atoms, 2×2×2 k-mesh, bands at 2 k-points): 21 s on 32 vCPUs (AMD EPYC).", "r²SCAN+SOC single point with band energies (32 atoms, 16 k-points, with a search for the band edges over many further k-points): 34 s on 16 vCPUs (AMD EPYC).", "Together these used 20 vCPU-minutes.", "Of these, the runs added for a study of the band edges with spin–orbit coupling (methods run: r²SCAN+SOC) used 9.1 vCPU-minutes.", "A calculation may also rest on runs that weren't added for it."]}}